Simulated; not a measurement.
{"formula": "C7H3BrFNO3", "space_group": "P2_1", "property": "band gap", "method": {"name": "HSE06, without phonons or spin–orbit coupling, but for the values that name the coupling", "program": "dft", "known_error": ""}, "notes": ["HSE06's band edges were sought on its k-mesh, at points where the ground state's bands lie at or near their edges, and where its own levels pointed to a narrower gap. So a place that symmetry doesn't fix is usually taken from those bands, and is only rough.", "Coordinates of k are in the reciprocal axes of the conventional cell."], "structure": {"cell": {"a": 4.853, "b": 6.11, "c": 12.881, "beta": 96.82}, "sites": [["C", "2a", 0.0773, 0, 0.3003], ["C", "2a", 0.0902, 0.71, 0.176], ["C", "2a", 0.0984, 0.0885, 0.7757], ["C", "2a", 0.1113, 0.3815, 0.6497], ["C", "2a", 0.1807, 0.9175, 0.2117], ["C", "2a", 0.1976, 0.177, 0.6887], ["C", "2a", 0.3577, 0.0674, 0.1572], ["H", "2a", 0.1437, 0.1612, 0.328], ["H", "2a", 0.1726, 0.9308, 0.8054], ["H", "2a", 0.3646, 0.0432, 0.0734], ["O", "2a", 0.0655, 0.4618, 0.0404], ["O", "2a", 0.4227, 0.677, 0.0639], ["O", "2a", 0.4813, 0.2174, 0.2041], ["N", "2a", 0.1999, 0.6092, 0.0867], ["Br", "2a", 0.2624, 0.4946, 0.5336], ["F", "2a", 0.3812, 0.0635, 0.6415]], "relaxed_in": "r²SCAN+rVV10", "starting_structure": "a measured one from the Crystallography Open Database"}, "values": {"band_gap_eV": 3.55, "gap_type": "direct", "valence_top_at": "near k = (0.49, 0.37, −0.1)", "conduction_bottom_at": "near k = (0.49, 0.37, −0.1)", "least_direct_gap_eV": 3.55, "band_gap_with_spin_orbit_eV": 3.55}, "ground_state": {"method": "r²SCAN+rVV10", "program": "dft", "energy_above_hull_meV_per_atom": 501, "band_gap_eV": 2.37, "magnetic_order": "none"}, "notes_on_the_results": {"notes": ["The valence bands are as high at a point near k = (0.4, 0, 0), to within 0.01 eV.", "Spin–orbit coupling doesn't change the gap in r²SCAN on this structure, and so is taken not to change HSE06's.", "The remaining notes are on the crystal's structure and ground state.", "Its volume ends 5% smaller than in the measured structure from which it began. The calculation leaves out thermal and zero-point expansion."]}, "run_times": {"this_property": ["HSE06 single point with band energies (32 atoms, 30 k-points, bands at 8 k-points): 45 s on 16 vCPUs (AMD EPYC).", "r²SCAN single point (32 atoms, 30 k-points): 18 s on 4 vCPUs (AMD EPYC).", "r²SCAN single point (32 atoms, 112 k-points): 17 s on 16 vCPUs (AMD EPYC).", "r²SCAN single point with band energies, 2 runs (32 atoms, 30 k-points): 12 s (bands at 20 k-points) and 20 s (bands at 82 k-points) on 16 vCPUs (AMD EPYC).", "r²SCAN+SOC single point with band energies (32 atoms, 30 k-points, with a search for the band edges over many further k-points): 78 s on 16 vCPUs (AMD EPYC).", "Together these used 47 vCPU-minutes.", "Of these, the runs added for a study of the band edges with spin–orbit coupling (methods run: r²SCAN, r²SCAN+SOC) used 35 vCPU-minutes.", "A calculation may also rest on runs that weren't added for it."]}}